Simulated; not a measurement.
{"formula": "Mg8Au2Al", "space_group": "Imm2", "property": "orbital make-up of the electronic states", "method": {"name": "r²SCAN, with Löwdin's projections of the states", "program": "our DFT code", "known_error": "In our tests on 61 crystals, our DFT code and VASP agreed within 0.05 eV on a centre and 1 point on a share nine times in ten, but another choice of orbitals often changes a share by 10 to 60% of itself, and typically moves a centre by 0.1 eV, or by 0.3 for an early metal's d and 0.7 for a metal's p."}, "notes": ["Our DFT code projects the states on free atoms' orbitals, made orthogonal by Löwdin's method, and our own script averages over energy, so counts and shares are approximate.", "A shell's centre is the mean energy of the middle 80% of its filled states, over all its element's atoms, and its marks are the means around their 10% and 90% points. Its count includes its share of the bonds, so a formally empty shell has one too.", "Energies are from the Fermi level, and states are counted down to −12 eV, or −17 for Al 3p. A shell may have gaps between its marks, so its centre is a mean and needn't be a level. Weight in a distant band can pull a mark far out, and the centre too.", "Densities of states are of both spins, and are converged to about 5%, except beside narrow peaks and in dips. Those at the Fermi level are averaged over about 0.1 eV, so beside a steep edge they take in its tail.", "These states are calculated without spin–orbit coupling, which would split Au 5d."], "caution": "Some of these results are doubtful; see the notes after them.", "values": {"filled_shells": {"Au 5d": {"electrons_per_atom": 9.8, "centre_eV": -5.22, "lower_mark_eV": -5.6, "upper_mark_eV": -4.7}, "Al 3p": {"electrons_per_atom": 3.9, "centre_eV": -2.46, "lower_mark_eV": -5.1, "upper_mark_eV": -0.7}}, "states_at_the_fermi_level_per_eV_per_atom": 0.29, "mean_states_per_eV_per_atom_in_ranges_from_the_fermi_level": {"−1.5 to 0 eV": 0.33, "−0.3 to 0 eV": 0.3, "0 to 0.3 eV": 0.27, "0 to 1.5 eV": 0.3}, "shares_at_the_fermi_level_percent": {"Al 3p": 17, "Au 5d": 2, "the rest": 81}, "states_at_the_fermi_level_per_eV_per_atom_of_its_element": {"Au 5d": 0.025, "Al 3p": 0.54}}, "structure": {"cell": {"a": 4.616, "b": 6.877, "c": 13.704}, "sites": [["Mg", "2a", 0, 0, 0], ["Mg", "2a", 0, 0, 0.3337], ["Mg", "4d", 0, 0.222, 0.5187], ["Mg", "4d", 0, 0.2408, 0.8194], ["Mg", "4d", 0, 0.2756, 0.1647], ["Au", "2b", 0, 0.5, 0.6651], ["Au", "2b", 0, 0.5, 0.9859], ["Al", "2b", 0, 0.5, 0.3487]], "relaxed_in": "r²SCAN", "starting_structure": "a calculated one from the Alexandria database"}, "ground_state": {"method": "r²SCAN", "program": "our DFT code", "energy_above_hull_meV_per_atom": 44, "magnetic_order": "none"}, "notes_on_the_results": {"notes": ["Within 1.5 eV of the Fermi level the density of states, per eV and atom and averaged over about 0.1 eV, is highest (0.38) at −1.00 eV. Within 1.5 eV of the Fermi level it is lowest (0.26) at +0.20 eV.", "The rest of the states lies in shells that aren't named, such as most elements' outer s, or in no orbital, as between the atoms. At the Fermi level it is so large that the named shells are a poor description. Most metals' empty p shells aren't projected on, so their neighbours' counts and shares take in part of that weight.", "The remaining notes are on the crystal's structure and ground state.", "The crystal's relaxation began in space group P1 with 11 atoms in the primitive cell, and ended within 0.03 Å of the higher symmetry of space group Imm2."]}, "run_times": {"this_property": ["Our DFT code, r²SCAN single point with density of states (11 atoms, 240 k-points, 1,650-point k-mesh for the density of states): 2.7 min on 16 vCPUs (Intel Xeon)."]}}